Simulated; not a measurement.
{"formula": "CaIrGe2", "space_group": "Cmcm", "property": "Mössbauer parameters", "of": {"nucleus": "193Ir"}, "method": {"name": "r²SCAN", "program": "dft", "known_error": "These runs use's own PAW data, which differ from the ground state's."}, "notes": ["Spin–orbit coupling is left out, which can move the gradients at and beside Ir. In our tests it moved some heavy elements' by next to nothing, and Bi's in Bi₂Se₃ by over half.", "The line was fitted to shifts from −2.26 to +0.26 mm/s, so one outside that range may be further off."], "caution": "The crystal's structure or ground state is in some doubt; see the notes after the results.", "values": {"sites": {"Ir": {"isomer_shift_mm_per_s": 0.33, "quadrupole_splitting_mm_per_s": -1.7, "Vzz_1e21_V_per_m2": -10.5, "asymmetry": 0.52, "Vzz_axis": "along a"}}}, "structure": {"cell": {"a": 4.074, "b": 10.708, "c": 6.98}, "sites": [["Ca", "4c", 0, 0.0665, 0.25], ["Ir", "4c", 0, 0.7896, 0.25], ["Ge", "8f", 0, 0.3472, 0.0483]], "relaxed_in": "r²SCAN", "starting_structure": "a guess, made by putting other elements into another crystal's structure, and relaxing or resizing it with learned potentials"}, "ground_state": {"method": "r²SCAN", "program": "dft", "energy_above_hull_meV_per_atom": 53, "magnetic_order": "none"}, "notes_on_the_results": {"notes": ["The parameters are for atoms at rest. Velocities are for the γ ray of 73 keV. The splitting has the sign of eQVzz, for the ground level's tabulated quadrupole moment Q of +751 mb (Stone, IAEA, INDC(NDS)-0833, 2021).", "By Löwdin's projections in the DFT code, Ir's d orbitals hold 8.11 electrons, and dxy + dx²−y² − (dxz + dyz)/2 − dz² is −0.02, with z along the axis of Vzz. These counts move charge from anions to cations, so they compare only between sites with like neighbours, and to about 0.03 electron. A positive imbalance makes Vzz more positive, but uneven p orbitals, which aren't counted, often outweigh it.", "The isomer shift is against Ir metal, from the density at the nucleus by a straight line that is fitted to the measured shifts of 7 sites. So few sites make the known error itself unsure, and five of them are complex ions, which we calculated in salts of our own choice.", "The remaining notes are on the crystal's structure and ground state.", "Another structure of this formula, one from OQMD in space group Immm, lies 29 meV per atom below the crystal."]}, "run_times": {"this_property": ["r²SCAN single point with electric field gradients (8 atoms, 2,700 k-points): 3.5 min on 4 vCPUs (Intel Xeon).", "r²SCAN single point with electric field gradients on a coarser k-mesh as a check (8 atoms, 1,344 k-points): 73 s on 4 vCPUs (Intel Xeon).", "r²SCAN single point (8 atoms, 576 k-points): 45 s on 4 vCPUs (Intel Xeon).", "Together these used 22 vCPU-minutes."]}}